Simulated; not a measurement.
{"formula": "GaN", "crystal": "GaN", "space_group": "P6_3mc", "property": "how much a point defect lowers the lattice thermal conductivity", "of": {"defect": "Cd on Ga's site", "site": "2b (0.3333, 0.6667, 0)", "charge": -1, "unpaired_electrons": 0, "guest's_distance_from_that_site_in_r²SCAN_Å": 0.02, "masses_amu": {"Cd": 112.4, "Ga": 69.7}, "1e20_per_cm3_as_percent_of_the_atoms": 0.11}, "series": ["Defects on Ga's site in GaN, at a charge of −1, as scatterers of heat", "Cd on Ga's site in GaN, at each charge, as a scatterer of heat", "Cd on Ga's site in different crystals, at a charge of −1, as a scatterer of heat"], "method": {"programs": "VASP 6.6.1 for the forces, phono3py 4.13 for three-phonon scattering and the Boltzmann equation, FourPhonon 1.3 for four-phonon scattering, and our own scripts for the sum over the three lowest branches, isotope scattering (by Tamura's formula), relaxations, force constants and T-matrix", "steps": ["The defect's spin and starting structure were taken from a separate search of ours in VASP, among several structures. By that search's energies in r²SCAN, set against HSE06's band edges, this is its stable charge for Fermi levels from 0.79 to 3.21 eV above the valence-band top, in a gap of 3.21 eV.", "It was relaxed in r²SCAN in supercells of 72 and 192 sites, and from r²SCAN's structure in HSE06 and in PBEsol in 72, each at that method's own lattice constants, in a uniform background charge. Since one k-point can distort a defect in the small supercell, r²SCAN relaxed it there with 3 symmetric ones, and the force that one alone then leaves was taken out of the other two methods' relaxations. Its distances and stretching constants are given for the large supercell in r²SCAN, and for the small one in the other two.", "In each of those, force constants were calculated for the guest and its first neighbours, and for any far-moved or spin-bearing atoms and their neighbours, by moves of ±0.02 Å, with symmetry used for equivalent atoms. In r²SCAN's small supercell that was done for the nearest 18 atoms, out to about the second neighbours, and every method takes the outer ones' part from there. HSE06 and PBEsol take the change from the small supercell to the large one from r²SCAN. Further out, to about 9 Å, the change in the force constants comes from the defect's strain and the pure crystal's third-order constants.", "Each phonon's rate of scattering is the T-matrix's, which holds to all orders for one defect in an endless crystal (after Mingo and others, 2010). It's averaged over the defect's orientations, multiplied by the concentration, and added to the phonon's other rates. A rate that is given for a frequency is a weighted mean over the phonons within about 12% of it, each scaled to it as the fourth power (or within about 20% and as the square, for the pure crystal's). So near a sharp resonance it can be far from the rate at that very frequency. Mass and bonds interfere, so their separate parts don't add up to the whole. A resonance here is a frequency at which one scattering channel's phase shift rises through an odd multiple of π/2, where that channel scatters as strongly as it can. It may be sharp or very broad, and is counted only if the shift goes on by at least 0.1π before it falls back. The shifts are found with the crystal's spectrum smoothed over about 0.2% of its highest frequency, so a resonance that needs a sharper feature of that spectrum, such as a flat band's edge, isn't counted. In 200 tests on coarser grids of frequencies and wavevectors, 96% gave the same result within 3%. In the others the lowest resonance moved by up to 60%, or was found on only one grid.", "The pure crystal was relaxed in each method, at 0 K and with no thermal expansion. HSE06's was relaxed in r²SCAN with the hybrid's change in the forces and stress added, as found in a supercell of 72 atoms.", "Its harmonic force constants come from moving each atom by ±0.02 Å, in r²SCAN in a supercell of 192 atoms. HSE06's and PBEsol's are those, plus the method's own difference from r²SCAN in 72 atoms. Each supercell has one k-point, away from Γ, and a cutoff of 420 eV. The dipoles' long-range part has VASP's Born charges in PBEsol, and the electronic permittivity in r²SCAN from our DFT code. It's multiplied by 1.05 in HSE06 and 0.91 in PBEsol, as fitted to their distant force constants.", "Its third- and fourth-order constants were fitted to the forces in small, randomly shaken supercells, in r²SCAN and in PBEsol. HSE06 has no fit of its own. It takes r²SCAN's, with the third order multiplied by 0.99, the ratio of the two methods' cubic forces in one shaken supercell.", "The conductivity is the lattice's alone, with three-phonon, four-phonon and natural isotope scattering, and is a mean over directions unless one is named. Relaxation times were summed over a mesh of 10,935 wavevectors, except in the three lowest branches, which our own script summed over 6,000 distinct ones that crowd towards Γ. There the three- and four-phonon rates are interpolated, with the three-phonon ones near Γ calculated on meshes two and four times as fine. For longer waves than were calculated, both are taken to fall as the square of the frequency. What the full solution of the Boltzmann equation adds to the relaxation times' result was taken from a mesh of 2,025 wavevectors, and the tunnelling between branches was added."], "known_error": "This method missed our pass mark against measurements at 300 K. For 11 impurities that give few free carriers, r²SCAN's added thermal resistivity is typically off by a factor of 1.6, either way, where the mark was 1.5. The worst three are off by 2.5 to 3, and the conductivity itself typically by 22%. Of 21 pairs of their samples that differ clearly, 15 are in the right order. A twelfth impurity gave no result. It's much worse for dopants that give free carriers. For five in Si, 3C-SiC and GaN, the measured added resistivity is typically four times r²SCAN's, and can be far more, probably because the carriers' own scattering is left out. So these values aren't those of a crystal with that many free carriers. The change in the force constants is cut off beyond the nearest atoms, in every method alike. Against r²SCAN's own forces for a frozen sound wave, on ten dopants, that put the bonds' part of the scattering off by about 10% in the middle of the acoustic band, and by a typical factor of 1.5 (2.7 at worst) at the lowest frequencies tested, either way. Against published calculations of 12 defects, r²SCAN's added resistivity is within 40% for nine. For three shallow dopants it's about two to four times smaller than theirs, which we haven't explained."}, "results": {"r²SCAN": {"mean_conductivity_at_300_K_without_free_carriers_W_per_m_K": {"pure": 236, "1e17 per cm³": 236, "1e18 per cm³": 231, "1e19 per cm³": 201, "1e20 per cm³": 118, "1e21 per cm³": 45.7}, "defects_per_cm3_that_lower_it_by": {"a tenth": 5.8e+18, "half": 1e+20}, "with_1e20_defects_per_cm3": {"fall_at_300_K_percent": 50, "added_thermal_resistivity_at_300_K_m_K_per_kW": 4.2, "conductivity_at_300_K_with_part_of_the_scattering_W_per_m_K": {"the change of mass alone": 171, "the change of the bonds alone": 147}, "other_conductivities_W_per_m_K": {"across c, at 300 K": {"pure": 234, "with_defects": 116}, "along c, at 300 K": {"pure": 241, "with_defects": 122}, "at 200 K": {"pure": 388, "with_defects": 168}, "at 400 K": {"pure": 169, "with_defects": 93.4}, "at 600 K": {"pure": 106, "with_defects": 67.2}, "with boundaries that limit free paths to 20 nm, at 300 K": {"pure": 21.3, "with_defects": 16.9}, "with boundaries that limit free paths to 100 nm, at 300 K": {"pure": 61.5, "with_defects": 37.4}, "with boundaries that limit free paths to 1000 nm, at 300 K": {"pure": 147, "with_defects": 69.0}}, "below_which_half_of_the_heat_is_carried_by_relaxation_times_at_300_K": {"frequency_THz": {"pure": 3.5}, "free_path_nm": {"pure": 350}}, "mean_scattering_rates_of_phonons_at_300_K_per_ns": {"1 THz": {"by_the_defects": 0.072, "by_their_mass_alone": 0.018, "by_their_bonds_alone": 0.044, "in_the_pure_crystal": 1.3}, "1.5 THz": {"by_the_defects": 0.48, "by_their_mass_alone": 0.1, "by_their_bonds_alone": 0.24, "in_the_pure_crystal": 2.2}, "2 THz": {"by_the_defects": 2.6, "by_their_mass_alone": 0.37, "by_their_bonds_alone": 0.87, "in_the_pure_crystal": 3.9}, "3 THz": {"by_the_defects": 140, "by_their_mass_alone": 3.3, "by_their_bonds_alone": 11, "in_the_pure_crystal": 12}, "4 THz": {"by_the_defects": 58, "by_their_mass_alone": 28, "by_their_bonds_alone": 87, "in_the_pure_crystal": 30}, "6 THz": {"by_the_defects": 44, "by_their_mass_alone": 18, "by_their_bonds_alone": 36, "in_the_pure_crystal": 27}}}, "lowest_resonance": {"frequency_THz": 3.2}, "the_guest's_neighbours": [{"to": "4 N", "distance_Å": 2.18, "stretching_constant_eV_per_Å2": 7.1}], "Ga's_neighbours_in_the_pure_crystal": [{"to": "4 N", "distance_Å": 1.95, "stretching_constant_eV_per_Å2": 8.2}], "principal_stiffnesses_against_moving_that_atom_alone_eV_per_Å2": {"Cd": [12.8, 12.8, 12.9], "Ga in the pure crystal": [18.7, 19.2, 19.2]}}, "HSE06": {"mean_conductivity_at_300_K_without_free_carriers_W_per_m_K": {"pure": 234, "1e17 per cm³": 234, "1e18 per cm³": 230, "1e19 per cm³": 202, "1e20 per cm³": 122, "1e21 per cm³": 48.8}, "defects_per_cm3_that_lower_it_by": {"a tenth": 6.5e+18, "half": 1.1e+20}, "with_1e20_defects_per_cm3": {"fall_at_300_K_percent": 48, "added_thermal_resistivity_at_300_K_m_K_per_kW": 3.9, "conductivity_at_300_K_with_part_of_the_scattering_W_per_m_K": {"the change of mass alone": 172, "the change of the bonds alone": 152}, "other_conductivities_W_per_m_K": {"across c, at 300 K": {"pure": 235, "with_defects": 121}, "along c, at 300 K": {"pure": 234, "with_defects": 123}, "at 200 K": {"pure": 390, "with_defects": 176}, "at 400 K": {"pure": 167, "with_defects": 95.4}, "at 600 K": {"pure": 104, "with_defects": 67.8}, "with boundaries that limit free paths to 20 nm, at 300 K": {"pure": 21.5, "with_defects": 17.0}, "with boundaries that limit free paths to 100 nm, at 300 K": {"pure": 60.9, "with_defects": 37.4}, "with boundaries that limit free paths to 1000 nm, at 300 K": {"pure": 144, "with_defects": 69.1}}, "below_which_half_of_the_heat_is_carried_by_relaxation_times_at_300_K": {"frequency_THz": {"pure": 3.4}, "free_path_nm": {"pure": 370}}, "mean_scattering_rates_of_phonons_at_300_K_per_ns": {"1 THz": {"by_the_defects": 0.064, "by_their_mass_alone": 0.017, "by_their_bonds_alone": 0.038, "in_the_pure_crystal": 1.2}, "1.5 THz": {"by_the_defects": 0.42, "by_their_mass_alone": 0.096, "by_their_bonds_alone": 0.2, "in_the_pure_crystal": 2.1}, "2 THz": {"by_the_defects": 2.1, "by_their_mass_alone": 0.35, "by_their_bonds_alone": 0.73, "in_the_pure_crystal": 3.9}, "3 THz": {"by_the_defects": 94, "by_their_mass_alone": 3.1, "by_their_bonds_alone": 7.9, "in_the_pure_crystal": 12}, "4 THz": {"by_the_defects": 68, "by_their_mass_alone": 26, "by_their_bonds_alone": 80, "in_the_pure_crystal": 30}, "6 THz": {"by_the_defects": 44, "by_their_mass_alone": 19, "by_their_bonds_alone": 35, "in_the_pure_crystal": 29}}}, "lowest_resonance": {"frequency_THz": 3.4}, "the_guest's_neighbours": [{"to": "3 N", "distance_Å": 2.16, "stretching_constant_eV_per_Å2": 7.7}, {"to": "1 N", "distance_Å": 2.18, "stretching_constant_eV_per_Å2": 7.0}], "Ga's_neighbours_in_the_pure_crystal": [{"to": "3 N", "distance_Å": 1.94, "stretching_constant_eV_per_Å2": 8.1}, {"to": "1 N", "distance_Å": 1.95, "stretching_constant_eV_per_Å2": 7.6}], "principal_stiffnesses_against_moving_that_atom_alone_eV_per_Å2": {"Cd": [13.2, 13.3, 13.3], "Ga in the pure crystal": [18.4, 19.4, 19.4]}}, "PBEsol": {"mean_conductivity_at_300_K_without_free_carriers_W_per_m_K": {"pure": 221, "1e17 per cm³": 220, "1e18 per cm³": 216, "1e19 per cm³": 191, "1e20 per cm³": 115, "1e21 per cm³": 45.4}, "defects_per_cm3_that_lower_it_by": {"a tenth": 6.6e+18, "half": 1.1e+20}, "with_1e20_defects_per_cm3": {"fall_at_300_K_percent": 48, "added_thermal_resistivity_at_300_K_m_K_per_kW": 4.2, "conductivity_at_300_K_with_part_of_the_scattering_W_per_m_K": {"the change of mass alone": 163, "the change of the bonds alone": 142}, "other_conductivities_W_per_m_K": {"across c, at 300 K": {"pure": 220, "with_defects": 113}, "along c, at 300 K": {"pure": 223, "with_defects": 117}, "at 200 K": {"pure": 367, "with_defects": 165}, "at 400 K": {"pure": 157, "with_defects": 90.0}, "at 600 K": {"pure": 97.0, "with_defects": 63.7}, "with boundaries that limit free paths to 20 nm, at 300 K": {"pure": 20.6, "with_defects": 16.4}, "with boundaries that limit free paths to 100 nm, at 300 K": {"pure": 58.6, "with_defects": 36.2}, "with boundaries that limit free paths to 1000 nm, at 300 K": {"pure": 138, "with_defects": 66.9}}, "below_which_half_of_the_heat_is_carried_by_relaxation_times_at_300_K": {"frequency_THz": {"pure": 3.4}, "free_path_nm": {"pure": 350}}, "mean_scattering_rates_of_phonons_at_300_K_per_ns": {"1 THz": {"by_the_defects": 0.074, "by_their_mass_alone": 0.019, "by_their_bonds_alone": 0.044, "in_the_pure_crystal": 1.3}, "1.5 THz": {"by_the_defects": 0.5, "by_their_mass_alone": 0.11, "by_their_bonds_alone": 0.24, "in_the_pure_crystal": 2.4}, "2 THz": {"by_the_defects": 2.8, "by_their_mass_alone": 0.41, "by_their_bonds_alone": 0.87, "in_the_pure_crystal": 4.1}, "3 THz": {"by_the_defects": 140, "by_their_mass_alone": 3.9, "by_their_bonds_alone": 12, "in_the_pure_crystal": 13}, "4 THz": {"by_the_defects": 51, "by_their_mass_alone": 31, "by_their_bonds_alone": 75, "in_the_pure_crystal": 33}, "6 THz": {"by_the_defects": 43, "by_their_mass_alone": 17, "by_their_bonds_alone": 34, "in_the_pure_crystal": 29}}}, "lowest_resonance": {"frequency_THz": 3.1}, "the_guest's_neighbours": [{"to": "3 N", "distance_Å": 2.16, "stretching_constant_eV_per_Å2": 7.5}, {"to": "1 N", "distance_Å": 2.17, "stretching_constant_eV_per_Å2": 7.0}], "Ga's_neighbours_in_the_pure_crystal": [{"to": "4 N", "distance_Å": 1.95, "stretching_constant_eV_per_Å2": 7.9}], "principal_stiffnesses_against_moving_that_atom_alone_eV_per_Å2": {"Cd": [12.5, 12.5, 12.7], "Ga in the pure crystal": [17.7, 18.4, 18.4]}}}, "agreement": "At 300 K, 1e20 of these defects per cm³ lower the mean conductivity by 50% in r²SCAN, 48% in HSE06 and 48% in PBEsol. So the methods agree closely on the added resistivity, whose largest value is 1.07 times the smallest. Beside that of the Ga that it replaces, the guest's mean stiffness is 33% lower in r²SCAN, 31% lower in HSE06 and 31% lower in PBEsol. In r²SCAN and PBEsol the change of the bonds alone scatters more than that of mass; in HSE06 the changes of mass and of the bonds scatter about equally. The lowest resonance is at 3.2 THz in r²SCAN, 3.4 THz in HSE06 and 3.1 THz in PBEsol.", "structure": {"host": {"cell_in_Å": {"r²SCAN": {"a": 3.189, "c": 5.193}, "HSE06": {"a": 3.184, "c": 5.18}, "PBEsol": {"a": 3.181, "c": 5.182}}, "sites_in_r²SCAN": [["Ga", "2b", 0.3333, 0.6667, 0.0], ["N", "2b", 0.3333, 0.6667, 0.3768]], "starting_structure": "a calculated one from the Materials Project"}, "the_guest's_place_in_r²SCAN_as_fractions_of_the_cell": [0.335, 0.668, 0.003], "nearby_atoms_in_r²SCAN_in_Å_from_the_guest_with_x_along_a_and_y_in_the_plane_of_a_and_b": [["Cd", 0.0, 0.0, 0.0], ["N", 1.78, -1.03, -0.73], ["N", 0.0, 2.06, -0.73], ["N", -1.78, -1.03, -0.73], ["N", 0.0, 0.0, 2.19], ["Ga", 1.6, -0.93, 2.62], ["Ga", 0.0, 1.85, 2.62], ["Ga", -1.6, 2.78, -0.02], ["Ga", 1.61, -2.78, -0.02], ["Ga", 3.21, -0.01, -0.02], ["Ga", 1.59, 2.78, -0.02], ["Ga", -3.21, -0.01, -0.02], ["Ga", -1.61, -0.93, 2.61], ["Ga", -1.62, -2.77, -0.02], ["Ga", 1.61, -0.94, -2.62], ["Ga", 0.0, 1.86, -2.62], ["Ga", -1.62, -0.94, -2.62], ["N", 0.0, 0.0, -3.24]]}, "notes": {"on all the methods": ["These values are for this defect alone, spread at random, with no clusters or precipitates. The higher concentrations may be far more than the crystal can dissolve.", "A charged defect comes with free carriers or with other defects that balance its charge, and their own scattering is left out, as is any heat that carriers conduct. For a shallow dopant, the free carriers can scatter more than the dopant does.", "The charge's pull on the ions is included only within the supercell. In 16 tests in r²SCAN, carrying it on to 11 Å by Coulomb's law typically raised the added resistivity by about 10% (from −4 to +21%), so it's probably a little low here, unless other charges screen that pull. The rates at the lowest frequencies typically rose by half, and at most nearly threefold, while some others fell. In 56 more tests it moved the lowest resonance by over 10% in about a tenth, and at most by a factor of two.", "Spin–orbit coupling is left out.", "In r²SCAN, the added resistivity at 1e20 per cm³ changes by 1.6% without the finest mesh of wavevectors, by relaxation times, and by under 0.1% if the second neighbours' own force constants come from the strain alone.", "The pure crystal's own force constants and scattering rates were calculated once beforehand, in 599 core-hours, which the runs below leave out.", "VASP prints its BRMIX warning once in a charged cell's first, rough run, since that starts from neutral atoms' density. That one is harmless."]}, "run_times": ["r²SCAN relaxation in VASP, 2 runs (72 to 192 atoms): 761 to 3,634 s each on 32 vCPUs (AMD EPYC, Intel Xeon).", "r²SCAN relaxation in VASP (72 atoms): 177 s on 16 vCPUs (AMD EPYC).", "r²SCAN force constants in VASP, 2 runs (72 atoms): 1,386 to 2,327 s each on 16 vCPUs (AMD EPYC).", "the change in the force constants, and the supercell's stability, 4 runs: 2 s each on 4 vCPUs (AMD EPYC, Intel Xeon).", "r²SCAN force constants in VASP, 3 runs (192 atoms): 2,633 to 3,451 s each on 32 vCPUs (AMD EPYC, Intel Xeon).", "the T-matrix, and the Boltzmann equation in phono3py, 3 runs: 175 to 261 s each on 16 vCPUs (AMD EPYC, Intel Xeon).", "the scattering's phase shifts, for any resonances, 3 runs: 65 to 77 s each on 16 vCPUs (Intel Xeon).", "HSE06 relaxation in VASP (72 atoms): 827 s on 32 vCPUs (AMD EPYC).", "HSE06 force constants in VASP, 3 runs (72 atoms): 1,735 to 1,924 s each on 32 vCPUs (AMD EPYC).", "PBEsol relaxation in VASP (72 atoms): 158 s on 16 vCPUs (Intel Xeon).", "PBEsol force constants in VASP (72 atoms): 907 s on 16 vCPUs (AMD EPYC)."]}